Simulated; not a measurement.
{"formula": "C14H14N2NiO5S2", "space_group": "P-1", "property": "effective masses", "method": {"name": "r²SCAN+rVV10 without spin–orbit coupling or phonons, as the bare bands' conductivity masses, averaged over each edge's carriers at 300 K", "program": "The DFT code and BoltzTraP2 26.3.1"}, "notes": ["A carrier's mass is the harmonic mean over directions.", "The distance to the next band is the least at one k-point, among the states within 0.1 eV of the edge.", "The moments are held in their order, which a real crystal may have lost at 300 K. Another order, even of nearly the same energy, can halve or double a heavy mass.", "Values are capped at 50 mₑ. A heavier mass is only rough, and the interpolation's noise can make it far too light.", "Coordinates of k are in the reciprocal axes of the conventional cell.", "The remaining notes are on the crystal's structure and ground state.", "Without a U, the gap in r²SCAN+rVV10 of a compound with moments on an open d shell can be several times too narrow.", "r²SCAN+rVV10 can choose the wrong magnetic order, or give one to a crystal that really has none."], "caution": "Some of these results are doubtful; see the notes after them.", "values": {"electron_mass_mₑ": 21, "electron_masses_by_direction_mₑ": {"at 26° from [1−10]": 10, "at 13° from [110]": 30, "at 5° from the normal to the ab plane": "over 50"}, "electron_density_of_states_mass_mₑ": 12, "effective_density_of_conduction_states_at_300_K_per_cm3": 9.9e+20, "conduction_bottom_at": "near k = (0.25, 0.32, 0.15)", "distance_to_the_next_conduction_band_of_its_spin_eV": 0.02, "hole_mass_mₑ": "over 50", "hole_masses_by_direction_mₑ": {"at 20° from a": "over 50", "at 18° from b": "over 50", "at 9° from the normal to the ab plane": "over 50"}, "hole_density_of_states_mass_mₑ": 15, "effective_density_of_valence_states_at_300_K_per_cm3": 1.4e+21, "valence_top_at": "zone-boundary point k = (0.5, 0, 0.5)", "distance_to_the_next_valence_band_of_its_spin_eV": 0.28}, "structure": {"cell": {"a": 8.06, "b": 10.137, "c": 10.72, "alpha": 67.05, "beta": 70.96, "gamma": 86.67}, "sites": [["N", "2i", 0.1166, 0.1223, 0.1663], ["N", "2i", 0.1347, 0.5484, 0.7286], ["H", "2i", 0.0817, 0.5086, 0.308], ["H", "2i", 0.0548, 0.3048, 0.6106], ["H", "2i", 0.12, 1.0008, 0.3714], ["H", "2i", 0.123, 0.2234, 0.9566], ["H", "2i", 0.1613, 0.0873, 0.6064], ["H", "2i", 0.1864, 0.521, 0.0343], ["H", "2i", 0.2649, 0.8018, 0.3146], ["H", "2i", 0.2615, 0.0331, 0.8806], ["H", "2i", 0.2687, 0.4241, 0.1533], ["H", "2i", 0.3478, 0.0677, 0.4773], ["H", "2i", 0.3697, 0.5856, 0.7548], ["H", "2i", 0.474, 0.9154, 0.8048], ["H", "2i", 0.4821, 0.2649, 0.1615], ["H", "2i", 0.5266, 0.409, 0.6728], ["Ni", "2i", 0.0068, 0.7111, 0.7828], ["C", "2i", 0.0528, 0.4691, 0.6876], ["C", "2i", 0.1309, 0.364, 0.641], ["C", "2i", 0.1558, 0.0047, 0.2634], ["C", "2i", 0.156, 0.1276, 0.0328], ["C", "2i", 0.2198, 0.256, 0.3936], ["C", "2i", 0.2359, 0.8928, 0.231], ["C", "2i", 0.2338, 0.0195, 0.991], ["C", "2i", 0.2597, 0.7758, 0.8356], ["C", "2i", 0.2784, 0.8989, 0.091], ["C", "2i", 0.2755, 0.1469, 0.5154], ["C", "2i", 0.3013, 0.5217, 0.7238], ["C", "2i", 0.3056, 0.3381, 0.6341], ["C", "2i", 0.3906, 0.4202, 0.6774], ["C", "2i", 0.4184, 0.8047, 0.87], ["O", "2i", 0.072, 0.221, 0.3923], ["O", "2i", 0.1357, 0.6835, 0.9314], ["O", "2i", 0.2161, 0.4226, 0.0822], ["O", "2i", 0.2577, 0.8384, 0.7098], ["O", "2i", 0.3206, 0.3645, 0.3041], ["S", "2i", 0.3878, 0.7578, 0.0561], ["S", "2i", 0.4257, 0.2145, 0.5727]], "relaxed_in": "r²SCAN+rVV10", "starting_structure": "a measured one from the Crystallography Open Database"}, "ground_state": {"method": "r²SCAN+rVV10", "program": "dft", "energy_above_hull_meV_per_atom": 205, "magnetic_order": "antiferromagnetic", "kind_of_order_is_decided_in_this_method": false}, "notes_on_the_results": {"notes": ["Electrons, whose edge lies at a point near k = (0.25, 0.32, 0.15): 10.2 mₑ at 26° from [1−10], 29.8 at 13° from [110] and 100 at 5° from the normal to the ab plane, with a harmonic mean of 21.2. Their density-of-states mass, with all bands and valleys, is 11.6 mₑ. At the edge's own wavevector, the next band of its spin lies 0.13 eV higher. Among the states within 0.1 eV of the edge, that vertical distance falls to about 0.02 eV.", "Holes, whose edge lies at the zone-boundary point k = (0.5, 0, 0.5): 61 mₑ at 20° from a, 150 at 18° from b and 940 at 9° from the normal to the ab plane, with a harmonic mean of 130. Their density-of-states mass, with all bands and valleys, is 14.8 mₑ. At the edge's own wavevector, the next band of its spin lies 0.38 eV lower. Among the states within 0.1 eV of the edge, that vertical distance falls to about 0.28 eV.", "HSE06 puts the conduction bottom near k = (0.27, 0.25, 0.08), so the electrons' masses may differ from these.", "HSE06 puts the valence top at zone-boundary point k = (0, 0.5, 0.5), so the holes' masses may differ from these.", "The remaining notes are on the crystal's structure and ground state.", "The magnetic order is undecided, since the lowest states are too close to rank with confidence."], "on_the_method": {"known_error": "We have no test on magnets or on bands as narrow as its electrons' and holes', whose masses depend strongly on the functional, and whose real carriers often hop as small polarons."}}, "run_times": {"this_property": ["r²SCAN+rVV10 single point with band energies, 5 runs (76 atoms, 60 k-points, spin-polarised): from 71 s (bands at 1 k-point) to 12 min (bands at 320 k-points) on 16 vCPUs, summing to 26 min.", "BoltzTraP2, band interpolation and Boltzmann transport (76 atoms, 18 bands, 191 irreducible k-points): 5 s on 4 vCPUs (AMD EPYC).", "Together these used 7.0 vCPU-hours."]}}